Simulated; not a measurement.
{"property": "binding of a point defect to a dislocation", "host": "GaP", "host_structure": "zinc-blende", "dislocation": "30° Shockley partial", "burgers_vector": "1/6⟨112⟩, 2.23 Å long", "line": "⟨110⟩", "glide_plane": "{111}", "core": "Ga core", "form": "glide set, with its core atoms paired along the line", "defect": "Bi in place of P", "series": ["Substitutes for P, and its vacancy, at the 30° Shockley partial (Ga core) in GaP, by defect", "Bi in place of P at the dislocations of GaP, by dislocation"], "definition": "The defect's energy in the perfect crystal less that at its best place found at the core, each over the same cell without it, so that a positive value means attraction. The defect is defined by the atoms added and removed, and may take any shape. The main value has the Fermi level at the middle of each method's own gap, and on each side the charge that HSE06 makes stable there, among those found. The cores' own bands keep their filling.", "cell": "A periodic cell of 576 atoms, 15.4 Å long along the line, has two straight dislocations of opposite sign, joined by a ribbon of intrinsic stacking fault. Each lies 19 Å from the nearest other, and the cell was strained to cancel its mean stress, except along the line. The two cores are chemically unlike, and can carry opposite charges, which shifts each one's electrostatic potential. One dislocation takes the defect.", "method": "Plane-wave PAW DFT in our DFT code, at 0 K, with no vibrations or spin–orbit coupling. Every run has a cutoff of 330 eV (the middle of its fade, and below the program's default for many elements) and Gaussian smearing of 0.01 eV. r²SCAN relaxed the structures, at its own lattice. The values in HSE06 and a dielectric-dependent r²SCAN hybrid (10.7% exact exchange, which is 1/ε∞ in r²SCAN) are single points on those. Each supercell's energy follows our DFT code's search for lower electronic states, magnetic ones included. The reference is a perfect supercell of 576 atoms with the same length along the line. Forces are under 0.02 eV/Å, at the k-point (¼, ¼, ¼). Charged cells have Kumagai and Oba's correction, with r²SCAN's static permittivity (a mean of 11.4), and the two cells are aligned by the potential at the atoms farthest from the cores. A charge counts only where our own test finds its carriers bound to the defect, and not spread through the cell or along a core. A carrier that only a hybrid's own relaxation would trap is missed.", "search": "At the core the learned potential PET-MAD made 68 relaxations, from unlike sites and from random leaps. At each charge of the main search another learned potential relaxed 48 starts. DFT relaxed 19 structures: the lowest of those and some sites picked for their strain or bonding, and at other charges its own lowest and some with a bond opened. The perfect crystal was searched likewise, with 3 in DFT.", "known_errors": "This kind of calculation missed its small check against measurements. In Si, r²SCAN binds neutral O 44% and neutral B 90% more strongly than measured, and neutral Au 53% more weakly, though measurements average over sites. A weaker check of sites, mostly against images of nitride alloys, passed with 9 of 10: in eight cases in GaN, AlN and diamond (four from one experiment) r²SCAN puts the solute on the observed side of the core, as its size alone would, and in GaN it picks the dislocation that gathers more Al, but not the one that gathers more Mg. Binding energies in other hosts, and the charge levels, are unchecked. In 15 repeats, a cell with 1.8 times the atoms changed r²SCAN's binding by 0.025 eV (3%) on average, and by up to 0.08 eV (20%) for a charged dopant in GaAs. In 5, a longer line changed it by 0.016 eV (1%) on average. In 29 random cases, two searches from different seeds, one twice as wide and neither with exchanges of atoms, gave main values within 0.05 eV in 25. For a vacancy and an interstitial in SiC they differed by 0.6 and 0.7 eV (19 and 66%). In 6 cases the energy at some charge differed by over 0.1 eV, so the other charges and the levels are less sure. On 67 bindings in 14 semiconductors, r²SCAN in VASP differed by 0.024 eV (2%) on average, and at most by 0.18 eV (43%), for Cu in InP. That leaves out five in which VASP ended in another spin state, and those in which it gave no value. In 58 tests of r²SCAN, PBEsol and RPBE on small cells, these settings gave forces within 0.5% of those at 600 eV with the default cores.", "charge": {"at_the_core": 0, "in_the_perfect_crystal": 0}, "binding_energy_eV": {"r²SCAN": 0.52, "HSE06": 0.51, "dielectric-dependent r²SCAN hybrid": 0.53}, "agreement": "All find attraction. They span 0.02 eV, or 4% of their mean size.", "by_charge": {"+2": {"r²SCAN at the core": "4 Ga at 2.59–2.69 Å, 0.0 μB, but not stable while the clean core is neutral, so the core itself may hold these carriers", "r²SCAN in the perfect crystal": "leaves holes in a band"}, "+1": {"r²SCAN at the core": "4 Ga at 2.59–2.69 Å, 1.0 μB, but not stable while the clean core is neutral, so the core itself may hold these carriers", "r²SCAN in the perfect crystal": "not calculated"}, "0": {"r²SCAN at the core": "4 Ga at 2.60–2.69 Å, 0.0 μB", "r²SCAN in the perfect crystal": "4 Ga at 2.60–2.61 Å, 0.0 μB", "binding_eV": {"r²SCAN": 0.52, "HSE06": 0.51}}, "−2": {"r²SCAN at the core": "changes the other dislocation's bonds, probably by passing carriers to it", "r²SCAN in the perfect crystal": "leaves electrons in a band"}}, "charge_levels": {"about": "Transitions between the charges that count, in eV above the perfect crystal's valence edge, so with no shallow, hydrogen-like ones. HSE06 has only the charges that r²SCAN makes stable, or nearly so, in or near its gap, at the core or in the crystal. The core's are given only within the window in which the clean core stays neutral, as judged by the clean array's bands and by opening a bond to trap two carriers.", "r²SCAN": {"crystal's_gap": 1.85, "in_the_perfect_crystal": "none found", "window": [0.42, 1.47], "at_the_core": "none found", "binding_eV_with_the_Fermi_level_at_the_window's_ends": [0.54, 0.52]}, "HSE06": {"crystal's_gap": 2.23, "in_the_perfect_crystal": "none found", "window": [0.71, 1.96], "at_the_core": "none found", "binding_eV_with_the_Fermi_level_at_the_window's_ends": [0.53, 0.51]}}, "by_place": {"about": "r²SCAN's binding at each unlike place that it relaxed, with the charge 0 there and in the perfect crystal.", "columns": ["x from the core's middle (Å)", "y", "the clean site's volume (% over the crystal's)", "nearest atoms", "binding (eV)"], "rows": [[-0.4, -3.3, 4.5, "4 Ga at 2.60–2.69 Å", 0.52], [-0.4, -3.3, 5.6, "4 Ga at 2.60–2.69 Å", 0.5], [1.8, -0.2, 8.5, "4 Ga at 2.62–2.68 Å", 0.38], [8.5, -9.8, 0.0, "4 Ga at 2.61 Å", 0.01, "between the dislocations"], [2.2, -0.3, 0.2, "4 Ga at 2.58–2.63 Å", -0.04], [-1.0, 6.2, -2.5, "4 Ga at 2.57–2.60 Å", -0.28]]}, "structures_in_r²SCAN": {"about": "Of the main states. Atoms are given in Å from the guest, with z along the line, and at the core y normal to {111}. The crystal's nearest neighbours are 2.36 Å apart. A Löwdin charge depends on its basis, and suits only a comparison of the two places.", "clean_core": {"period_ang": 7.71, "in_7.71_ang_of_line": {"rings_of_3_4_5_or_7_atoms": {"5": 3}, "atoms_without_their_four_usual_neighbours": {"Ga bonded to 1 Ga and 3 P": 2}}, "shortest_and_longest_bonds_ang": {"Ga–P": [2.32, 2.46], "Ga–Ga": [2.48, 2.48]}, "least_and_greatest_bond_angle_deg": [88, 128]}, "at_the_core": {"ang_from_the_core's_middle": 3.3, "side": "away from the extra half-plane (stretched)", "clean_site's_Voronoi_volume_percent_over_the_crystal's": 4.5, "clean_site's_neighbours": {"Ga": 4}, "electron's_potential_energy_at_the_clean_site_over_the_far_atoms'_eV": 0.0, "nearest_atoms": "4 Ga at 2.60–2.69 Å", "ang_off_its_site": 0.09, "host_atoms_that_moved_over_0.3_bonds": 0, "Lowdin_charge_e": 0.18, "moment_added_to_the_cell_muB": 0.0, "atoms": ["Bi 0.00 0.00 0.00", "Ga -1.34 0.79 2.08", "Ga -0.06 -2.64 0.17", "Ga 2.51 0.75 0.55", "Ga -1.42 0.78 -2.15", "P 3.44 -0.14 -1.44", "P -1.44 3.10 1.60", "P -0.05 -0.04 -3.84", "P 1.08 -3.32 -1.75", "P -0.05 -0.04 3.97", "P -3.53 -0.11 1.91", "P -2.33 -3.32 0.08", "Ga 2.22 0.71 -3.32", "Ga 0.53 4.00 0.57", "P 1.07 -3.32 2.17", "P -3.58 -0.14 -2.01", "P 2.64 3.06 0.93", "P -1.63 3.09 -2.33", "P 3.42 -0.15 2.51"]}, "in_the_perfect_crystal": {"nearest_atoms": "4 Ga at 2.60–2.61 Å", "ang_off_its_site": 0.0, "host_atoms_that_moved_over_0.3_bonds": 0, "Lowdin_charge_e": 0.19, "moment_added_to_the_cell_muB": 0.0, "relaxation_volume_from_the_cell's_pressure_ang3": 18.2, "atoms": ["Bi 0.00 0.00 0.00", "Ga -1.23 0.87 -2.12", "Ga -1.23 0.87 2.12", "Ga 2.46 0.87 0.00", "Ga 0.00 -2.61 0.00", "P 0.00 0.00 3.91", "P 0.00 0.00 -3.91", "P 1.13 -3.21 1.96", "P 1.13 -3.21 -1.96", "P 3.40 0.00 1.96", "P 3.40 0.00 -1.96", "P -2.27 -3.21 0.00", "P 2.27 3.21 0.00", "P -1.14 3.21 -1.96", "P -1.14 3.21 1.96", "P -3.40 0.00 1.96", "P -3.40 0.00 -1.96"]}}, "run_times": ["r²SCAN relaxation of the host alone in the dipole's cell, with a search for lower electronic states, in our DFT code (576 atoms): 46 s on one H200.", "a search of a defect's sites and shapes, with the learned potential PET-MAD, 2 runs (576 atoms): 163 to 186 s each on 16 vCPUs (AMD EPYC).", "r²SCAN relaxation of the defect in the dipole's cell, with a search for lower electronic states, in our DFT code, 19 runs (576 atoms): 41 to 294 s each on one H100.", "relaxations with a learned potential, and not DFT, 7 runs (576 atoms): 3 to 10 s each on one shared H100.", "r²SCAN relaxation of the host after the guest has left, in the dipole's cell, with a search for lower electronic states, in our DFT code (576 atoms): 56 s on one H100.", "HSE06 single point of the defect in the dipole's cell, with a search for lower electronic states, in our DFT code, 2 runs (576 atoms): 89 to 94 s each on one H100.", "HSE06 single point of the host alone in the dipole's cell, with a search for lower electronic states, in our DFT code (576 atoms): 86 s on one H100.", "r²SCAN relaxation of carriers that the clean core traps, in the dipole's cell, with a search for lower electronic states, in our DFT code, 2 runs (576 atoms): 43 to 76 s each on one H100.", "HSE06 single point of carriers that the clean core traps, in the dipole's cell, with a search for lower electronic states, in our DFT code (576 atoms): 87 s on one H100.", "dielectric-dependent r²SCAN hybrid single point of the defect in the dipole's cell, with a search for lower electronic states, in our DFT code (576 atoms): 120 s on one H100.", "dielectric-dependent r²SCAN hybrid single point of the host alone in the dipole's cell, with a search for lower electronic states, in our DFT code (576 atoms): 116 s on one H200.", "r²SCAN relaxation of the host alone in the perfect supercell, with a search for lower electronic states, in our DFT code (576 atoms): 35 s on one H200.", "r²SCAN relaxation of the defect in the perfect supercell, with a search for lower electronic states, in our DFT code, 3 runs (576 atoms): 42 to 66 s each on one H100.", "HSE06 single point of the defect in the perfect supercell, with a search for lower electronic states, in our DFT code (576 atoms): 90 s on one H100.", "HSE06 single point of the host alone in the perfect supercell, with a search for lower electronic states, in our DFT code (576 atoms): 79 s on one H200.", "dielectric-dependent r²SCAN hybrid single point of the defect in the perfect supercell, with a search for lower electronic states, in our DFT code (576 atoms): 123 s on one H100.", "dielectric-dependent r²SCAN hybrid single point of the host alone in the perfect supercell, with a search for lower electronic states, in our DFT code (576 atoms): 112 s on one H200."]}